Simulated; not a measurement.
{"formula": "CuSc5Se8", "space_group": "F-43m", "property": "core-level binding energy in X-ray photoemission", "of": {"line": "Sc 2p3/2"}, "method": {"name": "HSE06 without the valence electrons' spin–orbit coupling, with a core electron taken out of one atom in a supercell of 56 atoms, and the valence electrons relaxed (ΔSCF)", "program": "dft", "known_error": "In our tests without moments, this calculation in HSE06 missed 25 measured lines of B to Ti by 0.45 eV on average, mostly on the low side."}, "notes": ["The hole leaves the supercell charged. The DFT code adds 0.23 eV for its periodic images, with the electrons' permittivity of 8.1 that it gives in r²SCAN.", "Counted from the valence band's top, an energy tells as much of that top as of the atom's charge, and a spectrum that is counted from the Fermi level would lie higher.", "The sites of Sc are numbered as the structure lists them, and a value without a site is the mean over its atoms.", "The energies are the calculation's own, with no measured line to set their scale. In the supercell, the DFT code's search for a lower state of the electrons was off. Satellites, vibrations and surfaces are left out.", "The remaining notes are on the crystal's structure and ground state.", "r²SCAN puts Cu's and Ag's filled d levels too high, so such a compound's gap is typically 0.6 to 1.1 eV too narrow, and can close."], "structure": {"cell": {"a": 11.087}, "sites": [["Cu", "4a", 0, 0, 0], ["Sc", "4c", 0.25, 0.25, 0.25], ["Sc", "16e", 0.6307, 0.6307, 0.6307], ["Se", "16e", 0.3832, 0.3832, 0.3832], ["Se", "16e", 0.8719, 0.8719, 0.8719]], "relaxed_in": "r²SCAN", "starting_structure": "a calculated one from the Alexandria database"}, "values": {"binding_energy_from_the_valence_band_top_eV": 399.33, "binding_energy_from_the_valence_band_top_by_site_eV": {"Sc1": 399.55, "Sc2": 399.28}, "counted_from": "the valence band's top"}, "ground_state": {"method": "r²SCAN", "program": "dft", "energy_above_hull_meV_per_atom": 49, "magnetic_order": "none"}, "run_times": {"this_property": ["HSE06 single point (14 atoms, 32 k-points): 89 s on 16 vCPUs (Intel Xeon).", "r²SCAN DFPT permittivity and Born charges with their ground state (14 atoms, 5×5×5 k-mesh, further k-points of its own for the field's response): 21 s on 16 vCPUs (Intel Xeon).", "pydefect, image-charge correction: 2 s on 4 vCPUs (AMD EPYC).", "HSE06 ΔSCF core-level binding energy from a ground state and a spin-polarised core-hole run, 2 runs (56 atoms, 2×2×2 k-mesh): 34 to 54 min each on 32 vCPUs.", "r²SCAN single point (14 atoms, 32 k-points): 12 s on 4 vCPUs (Intel Xeon).", "r²SCAN ΔSCF core-level binding energy from a ground state and a spin-polarised core-hole run, with its final state rejected (56 atoms, 2×2×2 k-mesh): 3.3 min on 16 vCPUs (Intel Xeon).", "Together these used 49 vCPU-hours."]}}